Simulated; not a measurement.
{"subject": "Diffusion of one Bi adatom on Cu(111)", "series": ["Adatoms on Cu(111), in which the adatom changes", "Bi adatoms on metals' close-packed faces, in which the substrate's metal changes"], "substrate": "The cell has Cu₆₄ and one adatom, in 10.07 × 10.07 Å at 60°, and is 21.7 Å high. It was cut from the fcc crystal (a = 3.561 Å in r²SCAN+rVV10), with close-packed rows along x, and its lowest 32 atoms are held. The clean slab was relaxed in each semilocal method, also from one random shake, which found nothing lower by over 0.02 eV. No other reconstruction was tried, whatever the real face does.", "method": {"r²SCAN+rVV10": "Plane-wave PAW in the DFT code, with a cutoff of 450 eV (the middle of a smooth one), 3 × 3 k-points centred on Γ, Gaussian smearing of 0.15 eV extrapolated to zero, and a dipole correction. Sites and saddles were run without spin, unless a test of each found a lower magnetic state. Each site and saddle is converged to 0.03 eV/Å on DFT's own forces, and each saddle's DFT curvature along its path is negative or nearly zero, unless a doubt says otherwise. Forces had an SCF tolerance of 1e-6 eV an atom, which is looser than the default. Each energy had the default, and the program's search for lower electronic states.", "PBEsol": "Converged in the same way at its own lattice constant (+0.1%), with a cutoff of 420 eV. Its points began at r²SCAN+rVV10's, and it had no search of its own for other sites or paths.", "RPBE": "Converged in the same way at its own lattice constant (+3.2%), with a cutoff of 420 eV. Its points began at r²SCAN+rVV10's, and it had no search of its own for other sites or paths.", "search": "The learned potential PET-MAD-S v1.6.0, corrected to this case's 9 r²SCAN+rVV10 points, proposed the structures. From 6 unlike places it found 2 sites and traced 1 path between sites, and 4 exchanges with one surface atom, of which DFT followed the lowest if it came within about 0.6 eV of the hops. Every energy here is DFT's, but which sites a saddle joins, and the stability of each point in other directions, rest on that corrected potential. An exchange that DFT didn't follow can still end far below the adatom's lowest site.", "left_out": "The energies have no zero-point or thermal part, and no spin–orbit coupling. The cell is neutral, and the surface has no defects but those named."}, "known_errors": ["Against 87 measured barriers on flat faces, mostly of metals, r²SCAN+rVV10's median error is 26% (0.08 eV), more often too high than too low, which misses our mark of 20%. Between cases that share an adatom or a substrate and differ by over 0.1 eV, it has the right order in 169 of 186 pairs, with a mean error of 47% of the mean difference. The measurements have errors too, and those of different laboratories sometimes differ severalfold. On the 67 that all three have, the median errors are 25% in r²SCAN+rVV10, 26% in PBEsol and 19% in RPBE.", "Against 26 measured adsorption energies of metal atoms, nearly all on metals, r²SCAN+rVV10's median error is 26% (0.53 eV; always guessing the measured median gives 15%), and it binds too strongly in 21. That misses our mark of 10%.", "A harder search from other starts, begun on another potential, was made for 24 random cases of this sort. It changed none of 31 barriers by over 0.03 eV, and 2 more had a value in only one of the searches. Rearranged structures are only met by chance, and it met one over 0.1 eV below the usual search's lowest in 1 of those cases. In one its lowest site was 1.6 eV (20%) higher.", "In 15 random cases on flat metals, two more layers with a finer k-mesh and more vacuum changed barriers by a mean of 0.01 eV (2% of their mean size) and at most 0.03 eV, and adsorption energies by a mean of 0.04 eV (1% or less of their mean size) and at most 0.14 eV. In 1 case the larger cell gave no barrier. In one more the two cells' lowest sites were unlike structures, 2.8 eV apart.", "In 11 random cases on flat metals, a wider cell changed barriers by a mean of 0.01 eV (3% of their mean size) and at most 0.07 eV, and adsorption energies by a mean of 0.04 eV (1% of their mean size) and at most 0.11 eV. In one more the two cells' lowest sites were unlike structures, 1.1 eV apart."], "meanings": "An adsorption energy is from the clean slab and the free atom, and is negative where the atom binds. A barrier for hopping is the highest saddle on the lowest route that was found from the adatom's lowest site to a copy of it, less that site's energy. A structure counts as rearranged, and not as a site, if an atom of the slab has left its place, or if the adatom lies over 2 Å below where it would touch the slab from above (by covalent radii).", "energies_eV": {"barrier for hopping, in the easiest direction": {"r²SCAN+rVV10": 0.031, "PBEsol": 0.033, "RPBE": 0.035}, "adsorption energy": {"r²SCAN+rVV10": -2.99, "PBEsol": -3.263, "RPBE": -2.368}}, "agreement_between_methods": ["The barrier for hopping spans 0.004 eV among these 3 methods, or 12% of their mean size.", "The adsorption energy spans 0.895 eV among these 3 methods, or 31% of their mean size.", "They agree on the sign of each energy that more than one of them gives."], "rates_per_second": {"about": "At 25, 100, 250 and 400 °C, for crossing one copy of that saddle from the site that its barrier counts from, by transition-state theory with no tunnelling or recrossing. Every method takes r²SCAN+rVV10's prefactors, which treat the adatom alone, on a held slab, as a quantum harmonic oscillator. The prefactors haven't been checked against measurements, and an error of 0.1 eV in a barrier changes a rate 49-fold at 25 °C and 5.6-fold at 400 °C.", "hopping, in the easiest direction": {"prefactor": "1.0e12, 1.0e12, 1.0e12, 1.0e12 (from vibrations of 1.3, 1.3 and 3.5 THz at the site, and 1.7 and 3.5 THz across the saddle)", "note": "The barrier is under 3 kT from 25 °C in r²SCAN+rVV10, PBEsol and RPBE. The motion is then no longer by separate hops, and the rate is only a scale.", "r²SCAN+rVV10": "3.0e11, 3.8e11, 5.1e11, 5.9e11", "PBEsol": "2.8e11, 3.6e11, 4.8e11, 5.7e11", "RPBE": "2.6e11, 3.4e11, 4.6e11, 5.5e11", "fastest_over_slowest": "1.2, 1.1, 1.1, 1.1"}}, "routes_in_r²SCAN+rVV10": {"barrier for hopping, in the easiest direction": "Routes of this height span the whole plane. On the corrected potential one of them has 2 moves, of 1.5 and 1.5 Å, and advances by (-2.5, 0.0) Å."}, "sites_and_saddles_in_r²SCAN+rVV10": {"lowest site": {"place": "an fcc hollow (above no atom of the second layer)", "nearest_neighbours_A": "3 Cu at 2.60", "height_over_the_clean_slab's_outermost_atom_A": 2.1, "most_displaced_atom_of_the_slab": "Cu, by 0.07 Å", "adatom's_Bader_charge_e": 0.14, "adatom's_Hirshfeld_moment_muB": 0.0, "change_in_the_work_function_eV": -0.28, "atoms_around_the_adatom_A": "Bi 0.00 0.00 0.00; Cu 1.32 -0.76 -2.10; Cu 0.00 1.53 -2.11; Cu -1.32 -0.76 -2.11; Cu -2.51 1.45 -2.05; Cu 2.51 1.45 -2.05; Cu 0.00 -2.90 -2.06"}, "saddle of the hop": {"energy_over_the_lowest_site_eV": 0.031, "place": "a bridge", "nearest_neighbours_A": "2 Cu at 2.55, 1 Cu at 2.85, 1 Cu at 3.01", "height_over_the_clean_slab's_outermost_atom_A": 2.1, "most_displaced_atom_of_the_slab": "Cu, by 0.12 Å", "adatom's_Bader_charge_e": 0.14, "adatom's_Hirshfeld_moment_muB": 0.0, "change_in_the_work_function_eV": -0.28, "adatom's_rough_share_of_the_motion_along_the_path": 0.93, "atoms_around_the_adatom_A": "Bi 0.00 0.00 0.00; Cu 0.58 -1.25 -2.15; Cu -0.79 1.13 -2.15; Cu 1.76 1.02 -2.00; Cu -1.95 -1.12 -2.00; Cu 3.06 -1.16 -2.08; Cu 0.53 3.23 -2.08; Cu -0.73 -3.34 -2.09; Cu -3.26 1.04 -2.09; Cu 0.52 0.30 -4.13"}, "other site 1": {"energy_over_the_lowest_site_eV": 0.023, "place": "an hcp hollow (above an atom of the second layer)", "nearest_neighbours_A": "3 Cu at 2.60", "height_over_the_clean_slab's_outermost_atom_A": 2.12, "most_displaced_atom_of_the_slab": "Cu, by 0.06 Å", "adatom's_Bader_charge_e": 0.14, "adatom's_Hirshfeld_moment_muB": 0.0, "change_in_the_work_function_eV": -0.27, "atoms_around_the_adatom_A": "Bi 0.00 0.00 0.00; Cu 0.00 -1.51 -2.12; Cu 1.32 0.76 -2.11; Cu -1.31 0.76 -2.11; Cu -2.51 -1.45 -2.08; Cu 2.51 -1.45 -2.08; Cu 0.00 2.90 -2.08; Cu 0.00 0.00 -4.14"}}, "clean_surface": {"work_function_eV": {"r²SCAN+rVV10": 4.93, "PBEsol": 4.93, "RPBE": 4.6}, "top_layer's_d_band_centre_from_the_Fermi_level_eV": {"r²SCAN+rVV10": {"Cu": -2.63}}}, "free_atom": {"moment_muB": {"r²SCAN+rVV10": 3.0, "PBEsol": 3.0, "RPBE": 3.0}}, "run_times": ["r²SCAN+rVV10 relaxation of a bulk metal in the DFT code (1 atoms): 8 s on 8 vCPUs (AMD EPYC).", "r²SCAN+rVV10 relaxation of a clean slab (64 atoms): 268 s on 16 vCPUs (AMD EPYC).", "search for sites and paths on the learned potential PET-MAD-S v1.6.0 (65 atoms): 174 s on 8 vCPUs (AMD EPYC).", "r²SCAN+rVV10 single points that steer the search in the DFT code, 2 runs (65 atoms): 108 to 181 s each on 16 vCPUs (Intel Xeon).", "search for sites and paths on the learned potential PET-MAD-S v1.6.0, corrected to the DFT points so far, 2 runs (65 atoms): 174 to 244 s each on 8 vCPUs (AMD EPYC).", "r²SCAN+rVV10 points that settle a minimum, and its search for lower states, in the DFT code, 2 runs (65 atoms): 520 to 877 s each on 16 vCPUs (Intel Xeon).", "r²SCAN+rVV10 points that settle a saddle, and its search for lower states, in the DFT code (65 atoms): 767 s on 16 vCPUs (Intel Xeon).", "r²SCAN+rVV10 single point of a clean slab, with the search for lower states, in the DFT code (64 atoms): 239 s on 16 vCPUs (AMD EPYC).", "r²SCAN+rVV10 states of a free atom in the DFT code (1 atoms): 44 s on 8 vCPUs (AMD EPYC).", "r²SCAN+rVV10 single points for the adatom's vibrations in the DFT code, 2 runs (65 atoms): 248 to 377 s each on 16 vCPUs (AMD EPYC, Intel Xeon).", "PBEsol relaxation of a bulk metal in the DFT code (1 atoms): 7 s on 8 vCPUs (AMD EPYC).", "PBEsol relaxation of a clean slab, 2 runs (64 atoms): 11 to 136 s each on 16 vCPUs (AMD EPYC).", "PBEsol single point of a clean slab, with the search for lower states, in the DFT code (64 atoms): 141 s on 16 vCPUs (AMD EPYC).", "PBEsol states of a free atom in the DFT code (1 atoms): 13 s on 8 vCPUs (AMD EPYC).", "PBEsol points that settle a minimum, and its search for lower states, in the DFT code, 2 runs (65 atoms): 127 to 411 s each on 16 vCPUs (AMD EPYC, Intel Xeon).", "PBEsol points that settle a saddle, and its search for lower states, in the DFT code (65 atoms): 188 s on 16 vCPUs (AMD EPYC).", "RPBE relaxation of a bulk metal in the DFT code (1 atoms): 6 s on 8 vCPUs (AMD EPYC).", "RPBE relaxation of a clean slab, 2 runs (64 atoms): 14 to 157 s each on 16 vCPUs (AMD EPYC).", "RPBE single point of a clean slab, with the search for lower states, in the DFT code (64 atoms): 157 s on 16 vCPUs (AMD EPYC).", "RPBE states of a free atom in the DFT code (1 atoms): 14 s on 8 vCPUs (AMD EPYC).", "RPBE points that settle a minimum, and its search for lower states, in the DFT code, 2 runs (65 atoms): 413 to 617 s each on 16 vCPUs (Intel Xeon).", "RPBE points that settle a saddle, and its search for lower states, in the DFT code (65 atoms): 239 s on 16 vCPUs (Intel Xeon)."]}